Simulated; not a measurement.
{"formula": "Fe4RuRh15", "space_group": "P4/mmm", "property": "Bader charges", "method": {"name": "r²SCAN, with Bader's analysis of the density", "program": "our DFT code", "known_error": "In our tests on over 100 crystals, our DFT code's and VASP's mean charges of an element differed by 0.01 e in the median, and by about 0.3 e at most, in perchlorates, where our DFT code's match a calculation with all the electrons."}, "notes": ["Sites are numbered by element in the order of the structure's list, and are given only where an element's atoms differ by 0.05 e or more.", "A Bader charge is not an oxidation state: in a salt it's usually smaller, and in an alloy it also counts how the atoms share the space.", "Our own script averages the atoms' charges, and gives any maximum of the density on a bond between two like atoms of a non-metal or metalloid to those atoms.", "Electrons between the atoms, as in an electride, count as an atom's unless the density has a maximum there.", "The remaining notes are on the crystal's structure and ground state.", "r²SCAN puts the magnetic metals Cr, Fe and Co too low in energy beside many of their compounds, so one that has been made can seem unstable, most of all where that element is among its competing phases.", "r²SCAN can give a metal moments that are too large, or that the real one lacks, and can choose the wrong order."], "values": {"mean_charges_e": {"Fe": 0.78, "Ru": 0.25, "Rh": -0.22}, "charges_of_unlike_sites_e": {"Rh1": -0.07, "Rh2": -0.26, "Rh3": -0.26, "Rh4": -0.26, "Rh5": -0.16, "Rh6": -0.27}, "mean_basin_volumes_Å3": {"Fe": 9.9, "Ru": 13.3, "Rh": 14.5}}, "structure": {"cell": {"a": 3.782, "c": 18.892}, "sites": [["Fe", "2g", 0, 0, 0.2029], ["Fe", "2g", 0, 0, 0.4002], ["Ru", "1a", 0, 0, 0], ["Rh", "1c", 0.5, 0.5, 0], ["Rh", "2e", 0, 0.5, 0.5], ["Rh", "2h", 0.5, 0.5, 0.2003], ["Rh", "2h", 0.5, 0.5, 0.4], ["Rh", "4i", 0, 0.5, 0.0998], ["Rh", "4i", 0, 0.5, 0.3003]], "relaxed_in": "r²SCAN", "starting_structure": "a calculated one from the Alexandria database"}, "ground_state": {"method": "r²SCAN", "program": "our DFT code", "energy_above_hull_meV_per_atom": 19, "magnetic_order": "antiferromagnetic"}, "run_times": {"this_property": ["Our DFT code, r²SCAN single point with Bader charges (40 atoms, 392 k-points, spin-polarised): 9.0 min on 16 vCPUs (Intel Xeon)."]}}